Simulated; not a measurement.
{"formula": "NaAg2HCl4", "space_group": "Fmm2", "property": "orbital make-up of the electronic states", "method": {"name": "r²SCAN, with Löwdin's projections of the states", "program": "our DFT code", "known_error": "In our tests on 61 crystals, our DFT code and VASP agreed within 0.05 eV on a centre and 1 point on a share nine times in ten, but another choice of orbitals often changes a share by 10 to 60% of itself, and typically moves a centre by 0.1 eV, or by 0.3 for an early metal's d and 0.7 for a metal's p."}, "notes": ["Our DFT code projects the states on free atoms' orbitals, made orthogonal by Löwdin's method, and our own script averages over energy, so counts and shares are approximate.", "A shell's centre is the mean energy of the middle 80% of its filled states, over all its element's atoms, and its marks are the means around their 10% and 90% points. Its count includes its share of the bonds, so a formally empty shell has one too.", "Energies are from the valence-band top, and states are counted down to −12 eV, or −17 for Cl 3p. A shell may have gaps between its marks, so its centre is a mean and needn't be a level. Weight in a distant band can pull a mark far out, and the centre too.", "The shares of the highest filled and the lowest empty state are means over any states that are degenerate with them. Those within 0.3 eV can differ, since a flatter band nearby can outweigh that state.", "The remaining notes are on the crystal's structure and ground state.", "r²SCAN puts Cu's and Ag's filled d levels too high, so such a compound's gap is typically 1 to 2 eV too narrow, and can close."], "caution": "Some of these results are doubtful; see the notes after them.", "structure": {"cell": {"a": 7.382, "b": 11.622, "c": 8.036}, "sites": [["Na", "4a", 0, 0, 0], ["Ag", "8b", 0.25, 0.25, 0.2381], ["H", "4a", 0, 0, 0.6826], ["Cl", "8c", 0, 0.2363, 0.9865], ["Cl", "8d", 0.2093, 0, 0.7102]], "relaxed_in": "r²SCAN", "starting_structure": "a calculated one from the Alexandria database"}, "values": {"filled_shells": {"Ag 4d": {"electrons_per_atom": 9.9, "centre_eV": -2.44, "lower_mark_eV": -4.1, "upper_mark_eV": -1.3}, "H 1s": {"electrons_per_atom": 0.5, "centre_eV": -7.24, "lower_mark_eV": -7.3, "upper_mark_eV": -7.1}, "Cl 3p": {"electrons_per_atom": 5.6, "centre_eV": -3.5, "lower_mark_eV": -5.3, "upper_mark_eV": -1.6}}, "shares_within_0.3_eV_of_the_valence_band_top_percent": {"Ag 4d": 50, "Cl 3p": 49, "the rest": 1}, "shares_within_0.3_eV_of_the_conduction_band_bottom_percent": {"Cl 3p": 3, "the rest": 96}, "shares_of_the_highest_filled_state_percent": {"Ag 4d": 50, "Cl 3p": 50}, "shares_of_the_lowest_empty_state_percent": {"the rest": 99}}, "ground_state": {"method": "r²SCAN", "program": "our DFT code", "energy_above_hull_meV_per_atom": 50, "magnetic_order": "none"}, "notes_on_the_results": {"notes": ["The rest of the states lies in shells that aren't named, such as most elements' outer s, or in no orbital, as between the atoms. At the conduction-band bottom it is so large that the named shells are a poor description. Most metals' empty p shells aren't projected on, so their neighbours' counts and shares take in part of that weight."]}, "run_times": {"this_property": ["Our DFT code, r²SCAN single point with density of states (8 atoms, 5×5×5 k-mesh, 11×11×11 k-mesh for the density of states): 16 s on 16 vCPUs (Intel Xeon)."]}}